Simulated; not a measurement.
{"material": "amorphous Be₀.₉Ti₀.₁O₁.₁ on monolayer WSe₂", "family": "amorphous insulators on monolayer channels", "design": {"channel": "WSe2", "host": "Be", "guest": "Ti", "share": 0.1, "nitrogen": 0}, "what": "one cell of amorphous Be₀.₉Ti₀.₁O₁.₁", "formula": "Be61Ti7O75", "method": "Quenched from the melt with the learned potential PET-MAD, which also gave the vibrations, and relaxed with its cell in r²SCAN (our DFT code). The gap with vibrations is from one snapshot, so its difference from the gap at rest is noisy. A gap is at Γ. It passes over one filled level for every 20 anions, and up to as many empty ones that are spread over fewer than ten atoms. The optical permittivity is from r²SCAN in VASP.", "check_against_measurements": {"summary": "This method failed its check, against 20 barriers for holes by photoemission on MoS₂ and WS₂ of one or more layers. A change of insulator was 1.31 eV off (root mean square), where 0.5 was allowed and predicting no change gives 1.28. The values were 1.0 eV off, and the worst, one each of TiO₂ and ZnO, 2.5 eV. Three changes of channel on silica were 0.95 eV off, against 0.57. Six conduction edges by internal photoemission were from 0.4 eV too low to 1.4 eV too high. These figures are from before hydrogen was tethered to the anions in the melt. The channel's gap, which the barrier for electrons subtracts, is unchecked, as are the density, the permittivity and the bonds.", "properties": {}}, "caveats": ["By our own rule, a cell is partly crystallised if its cations' strongest Bragg peak is over half a perfect crystal's. Glassy ones have 0.15 to 0.4 of it, and some lie between.", "The hybrid's gaps of these glasses can miss those of real films by about 2 eV either way. Silica's is 9.9 eV against a measured 8.9 (Afanas'ev and Stesmans, 2000)."], "quench_ps": 14.7, "partly_crystallised": false, "density_g_cm3": 2.54, "optical_permittivity_zz": 2.956, "gap_ev": {"r2scan": 4.01, "hse06": 5.347, "dielectric_dependent_pbe0": 7.048, "dielectric_dependent_pbe0_with_vibrations": 6.72}, "cations": {"Be": {"anions_around": 3.508, "median_bond_angstrom": 1.597}, "Ti": {"anions_around": 5.0, "median_bond_angstrom": 1.891}}, "largest_force_left_ev_angstrom": 0.04, "structure_from_learned_potential": {"lattice_angstrom": [[11.076, 0.0, 0.0], [0.0, 11.076, 0.0], [0.0, 0.0, 11.076]], "sites_fractional": [["Be", 0.4434, 0.9981, 0.3022], ["O", 0.4868, 0.866, 0.9636], ["O", 0.1163, 0.7932, 0.1026], ["O", 0.7222, 0.2542, 0.9806], ["O", 0.9061, 0.4599, 0.5697], ["Be", 0.8809, 0.0609, 0.1914], ["Ti", 0.8425, 0.2906, 0.0712], ["Be", 0.9011, 0.9677, 0.6763], ["Be", 0.8398, 0.5353, 0.4795], ["O", 0.1272, 0.2216, 0.7981], ["Be", 0.1434, 0.3755, 0.5501], ["O", 0.1919, 0.4394, 0.2225], ["O", 0.6523, 0.8571, 0.1357], ["Be", 0.0671, 0.9279, 0.0976], ["O", 0.3814, 0.9867, 0.1535], ["O", 0.7615, 0.5044, 0.3658], ["O", 0.775, 0.948, 0.9684], ["O", 0.9978, 0.8519, 0.3568], ["Be", 0.3792, 0.4513, 0.9008], ["Be", 0.7511, 0.2218, 0.488], ["O", 0.2719, 0.3578, 0.8854], ["Be", 0.482, 0.8804, 0.8275], ["Be", 0.285, 0.0955, 0.1018], ["Ti", 0.7958, 0.7727, 0.0549], ["Be", 0.8348, 0.3909, 0.3085], ["Ti", 0.2366, 0.9547, 0.502], ["O", 0.8102, 0.2532, 0.6256], ["O", 0.1205, 0.4371, 0.4311], ["Be", 0.6123, 0.5566, 0.3467], ["O", 0.0532, 0.2604, 0.5764], ["O", 0.9128, 0.1406, 0.0781], ["Be", 0.852, 0.72, 0.8118], ["Be", 0.2792, 0.3373, 0.2499], ["O", 0.513, 0.1227, 0.3163], ["Be", 0.164, 0.7376, 0.2179], ["O", 0.1949, 0.783, 0.5013], ["Be", 0.1881, 0.531, 0.3477], ["O", 0.6187, 0.2793, 0.4877], ["O", 0.7266, 0.0771, 0.201], ["Be", 0.5619, 0.7705, 0.0449], ["O", 0.0391, 0.9851, 0.725], ["O", 0.4219, 0.7667, 0.5076], ["O", 0.0529, 0.6425, 0.597], ["Ti", 0.1094, 0.1286, 0.6673], ["Be", 0.1793, 0.6859, 0.6061], ["Be", 0.7792, 0.6559, 0.3316], ["O", 0.3756, 0.8419, 0.7465], ["O", 0.3817, 0.3529, 0.3386], ["Be", 0.5964, 0.1399, 0.1912], ["O", 0.9634, 0.412, 0.2358], ["O", 0.9012, 0.4385, 0.0018], ["Be", 0.5482, 0.7921, 0.4468], ["Be", 0.4252, 0.7395, 0.6501], ["O", 0.6778, 0.6937, 0.9893], ["O", 0.2943, 0.2044, 0.2052], ["O", 0.6304, 0.4475, 0.654], ["O", 0.5555, 0.6865, 0.6943], ["O", 0.6398, 0.7005, 0.3551], ["Be", 0.3165, 0.7195, 0.4236], ["O", 0.8358, 0.7156, 0.2102], ["Be", 0.2673, 0.9376, 0.2354], ["O", 0.9248, 0.7219, 0.9389], ["Be", 0.5717, 0.97, 0.6234], ["O", 0.2778, 0.1447, 0.9716], ["Be", 0.5499, 0.5479, 0.7154], ["O", 0.8688, 0.6688, 0.4475], ["Be", 0.4914, 0.5629, 0.123], ["Be", 0.0873, 0.7307, 0.9794], ["Be", 0.5729, 0.1411, 0.4602], ["Be", 0.3158, 0.5133, 0.6972], ["O", 0.6367, 0.8646, 0.5495], ["O", 0.2345, 0.4106, 0.6492], ["O", 0.8763, 0.5957, 0.7601], ["Be", 0.7626, 0.1603, 0.721], ["O", 0.8664, 0.2855, 0.4145], ["O", 0.265, 0.0671, 0.6274], ["Ti", 0.9654, 0.5396, 0.8905], ["Be", 0.9692, 0.9709, 0.4349], ["Be", 0.9177, 0.3214, 0.5553], ["O", 0.2862, 0.792, 0.271], ["Be", 0.4064, 0.4793, 0.3936], ["Be", 0.6883, 0.9866, 0.0842], ["Be", 0.5891, 0.4103, 0.5234], ["O", 0.9103, 0.0694, 0.3341], ["Be", 0.4331, 0.2371, 0.274], ["O", 0.5083, 0.87, 0.3165], ["Be", 0.7343, 0.9392, 0.8197], ["O", 0.4971, 0.0705, 0.5644], ["Be", 0.6038, 0.186, 0.9749], ["Be", 0.4804, 0.3418, 0.0482], ["Be", 0.9064, 0.008, 0.0041], ["Be", 0.7526, 0.9284, 0.4875], ["Be", 0.4235, 0.7825, 0.2299], ["O", 0.0529, 0.4603, 0.7778], ["O", 0.4699, 0.6995, 0.1315], ["O", 0.4303, 0.4962, 0.7783], ["Be", 0.1676, 0.1445, 0.2474], ["O", 0.761, 0.8955, 0.343], ["Be", 0.8826, 0.8457, 0.2652], ["O", 0.709, 0.0839, 0.4574], ["O", 0.5752, 0.5049, 0.2172], ["O", 0.5916, 0.9365, 0.7599], ["O", 0.5281, 0.5055, 0.4494], ["O", 0.8102, 0.041, 0.753], ["O", 0.7768, 0.8147, 0.7547], ["Be", 0.1712, 0.3681, 0.7736], ["Be", 0.4711, 0.9721, 0.0472], ["Be", 0.0811, 0.9177, 0.848], ["O", 0.4363, 0.4698, 0.0296], ["Be", 0.623, 0.3789, 0.2059], ["Be", 0.6941, 0.3281, 0.6736], ["Ti", 0.0681, 0.4458, 0.1045], ["O", 0.1623, 0.0215, 0.1748], ["Be", 0.3956, 0.1172, 0.6454], ["Be", 0.5204, 0.2486, 0.7928], ["O", 0.0952, 0.0219, 0.4884], ["O", 0.0965, 0.5793, 0.9974], ["O", 0.3091, 0.0014, 0.3653], ["Be", 0.6461, 0.8298, 0.2781], ["O", 0.4028, 0.1992, 0.7507], ["Be", 0.1761, 0.2433, 0.9405], ["O", 0.1026, 0.6424, 0.3052], ["O", 0.5724, 0.0724, 0.0507], ["O", 0.1504, 0.7926, 0.8555], ["O", 0.0843, 0.2267, 0.316], ["O", 0.3111, 0.5812, 0.3939], ["O", 0.4925, 0.2642, 0.9328], ["O", 0.5325, 0.2774, 0.1633], ["O", 0.0946, 0.3072, 0.0377], ["Be", 0.0738, 0.3678, 0.32], ["O", 0.917, 0.9279, 0.1479], ["Be", 0.9603, 0.1932, 0.3647], ["O", 0.2843, 0.6534, 0.6894], ["Be", 0.9731, 0.5397, 0.6641], ["Ti", 0.0257, 0.7118, 0.4359], ["O", 0.0334, 0.9696, 0.9631], ["O", 0.7529, 0.3324, 0.2065], ["O", 0.8818, 0.9405, 0.5436], ["O", 0.6464, 0.226, 0.7569], ["Be", 0.2675, 0.7663, 0.7873], ["Be", 0.763, 0.0395, 0.3348], ["Be", 0.3527, 0.2254, 0.8818], ["Be", 0.6532, 0.7911, 0.6826]]}, "structure_after_r2scan": {"lattice_angstrom": [[11.237, 0.068, 0.02], [0.068, 10.978, 0.049], [0.02, 0.049, 11.049]], "sites_fractional": [["Be", 0.4427, 0.0004, 0.3045], ["O", 0.4865, 0.8677, 0.9637], ["O", 0.1245, 0.7941, 0.1061], ["O", 0.7183, 0.2589, 0.9766], ["O", 0.9087, 0.4596, 0.5698], ["Be", 0.8796, 0.0613, 0.1886], ["Ti", 0.8388, 0.2905, 0.0659], ["Be", 0.9043, 0.9697, 0.674], ["Be", 0.8396, 0.5349, 0.4809], ["O", 0.1284, 0.2224, 0.8031], ["Be", 0.1424, 0.3748, 0.553], ["O", 0.1918, 0.4413, 0.2253], ["O", 0.6496, 0.8579, 0.1364], ["Be", 0.069, 0.9285, 0.098], ["O", 0.3827, 0.988, 0.1542], ["O", 0.7614, 0.504, 0.3682], ["O", 0.7731, 0.9446, 0.9679], ["O", 0.9958, 0.8517, 0.3552], ["Be", 0.381, 0.4514, 0.8992], ["Be", 0.7514, 0.222, 0.4862], ["O", 0.2733, 0.3597, 0.8859], ["Be", 0.4811, 0.8818, 0.827], ["Be", 0.2876, 0.0971, 0.1021], ["Ti", 0.7877, 0.7667, 0.054], ["Be", 0.8367, 0.3923, 0.3079], ["Ti", 0.2308, 0.9578, 0.5003], ["O", 0.808, 0.252, 0.6259], ["O", 0.1217, 0.4374, 0.4338], ["Be", 0.612, 0.5583, 0.3459], ["O", 0.0513, 0.2606, 0.5799], ["O", 0.9099, 0.1405, 0.0734], ["Be", 0.8384, 0.7115, 0.8128], ["Be", 0.2816, 0.3404, 0.25], ["O", 0.5139, 0.1234, 0.3146], ["Be", 0.1685, 0.7398, 0.2247], ["O", 0.1946, 0.7849, 0.5033], ["Be", 0.1896, 0.5314, 0.3506], ["O", 0.6206, 0.2808, 0.4819], ["O", 0.7266, 0.0781, 0.1987], ["Be", 0.5591, 0.7713, 0.0478], ["O", 0.0399, 0.9835, 0.7251], ["O", 0.4216, 0.7668, 0.5071], ["O", 0.0512, 0.6453, 0.5994], ["Ti", 0.1093, 0.1308, 0.6722], ["Be", 0.1769, 0.6859, 0.6073], ["Be", 0.7786, 0.6562, 0.3327], ["O", 0.377, 0.8391, 0.7472], ["O", 0.3836, 0.3545, 0.3374], ["Be", 0.597, 0.1399, 0.1894], ["O", 0.9655, 0.4166, 0.2401], ["O", 0.909, 0.4362, 0.0014], ["Be", 0.5469, 0.7925, 0.4471], ["Be", 0.4262, 0.7399, 0.6484], ["O", 0.6685, 0.6869, 0.9949], ["O", 0.2955, 0.2069, 0.2049], ["O", 0.6313, 0.4467, 0.6516], ["O", 0.553, 0.6842, 0.6911], ["O", 0.6407, 0.7014, 0.3557], ["Be", 0.3158, 0.7209, 0.4265], ["O", 0.8348, 0.7136, 0.2102], ["Be", 0.2689, 0.9406, 0.2364], ["O", 0.9069, 0.7155, 0.9381], ["Be", 0.5704, 0.9718, 0.6217], ["O", 0.282, 0.1439, 0.9712], ["Be", 0.548, 0.545, 0.7121], ["O", 0.8686, 0.6688, 0.4474], ["Be", 0.4928, 0.565, 0.1221], ["Be", 0.1183, 0.7264, 0.9861], ["Be", 0.5739, 0.1426, 0.4579], ["Be", 0.3158, 0.5095, 0.6946], ["O", 0.6354, 0.8645, 0.5486], ["O", 0.2344, 0.4071, 0.6499], ["O", 0.8749, 0.5901, 0.7596], ["Be", 0.7606, 0.1565, 0.7202], ["O", 0.8676, 0.2847, 0.4151], ["O", 0.2629, 0.0696, 0.6246], ["Ti", 0.9678, 0.5445, 0.8917], ["Be", 0.9674, 0.9706, 0.4332], ["Be", 0.9165, 0.3201, 0.5558], ["O", 0.2877, 0.7945, 0.2755], ["Be", 0.4071, 0.4807, 0.3942], ["Be", 0.6876, 0.9862, 0.0823], ["Be", 0.5911, 0.4116, 0.5202], ["O", 0.9085, 0.0701, 0.3312], ["Be", 0.4351, 0.2394, 0.2721], ["O", 0.5084, 0.8718, 0.3183], ["Be", 0.7304, 0.9351, 0.8173], ["O", 0.4954, 0.0725, 0.561], ["Be", 0.6033, 0.1877, 0.9714], ["Be", 0.4837, 0.3445, 0.0464], ["Be", 0.9048, 0.9996, 0.0048], ["Be", 0.7526, 0.9265, 0.4878], ["Be", 0.4232, 0.7853, 0.2334], ["O", 0.0562, 0.464, 0.7788], ["O", 0.467, 0.7018, 0.1346], ["O", 0.4304, 0.4922, 0.7738], ["Be", 0.1683, 0.1477, 0.2457], ["O", 0.7613, 0.8952, 0.3422], ["Be", 0.8821, 0.8439, 0.2632], ["O", 0.7091, 0.0835, 0.4572], ["O", 0.5777, 0.507, 0.216], ["O", 0.5875, 0.941, 0.7592], ["O", 0.5272, 0.5079, 0.4483], ["O", 0.8097, 0.0357, 0.7516], ["O", 0.7644, 0.8069, 0.7552], ["Be", 0.1721, 0.3701, 0.7762], ["Be", 0.4718, 0.9745, 0.0472], ["Be", 0.081, 0.9139, 0.8489], ["O", 0.4376, 0.4731, 0.0278], ["Be", 0.6264, 0.3801, 0.2048], ["Be", 0.6933, 0.3265, 0.6747], ["Ti", 0.0688, 0.4447, 0.1076], ["O", 0.1641, 0.0233, 0.1746], ["Be", 0.3932, 0.1168, 0.6426], ["Be", 0.5187, 0.2472, 0.7892], ["O", 0.0904, 0.0241, 0.4861], ["O", 0.0987, 0.5811, 0.9997], ["O", 0.3085, 0.0044, 0.3659], ["Be", 0.6456, 0.8316, 0.2789], ["O", 0.4027, 0.197, 0.7496], ["Be", 0.1812, 0.2452, 0.9442], ["O", 0.1049, 0.6445, 0.3088], ["O", 0.5728, 0.0736, 0.0495], ["O", 0.157, 0.7902, 0.8597], ["O", 0.084, 0.2268, 0.3171], ["O", 0.3104, 0.5815, 0.3964], ["O", 0.4919, 0.2662, 0.9304], ["O", 0.5365, 0.2799, 0.1617], ["O", 0.102, 0.3045, 0.0453], ["Be", 0.0748, 0.3693, 0.3231], ["O", 0.9177, 0.9275, 0.1467], ["Be", 0.9609, 0.1925, 0.3632], ["O", 0.2813, 0.6506, 0.6893], ["Be", 0.9734, 0.5389, 0.6653], ["Ti", 0.0236, 0.7112, 0.438], ["O", 0.0323, 0.9666, 0.9628], ["O", 0.7562, 0.3356, 0.2045], ["O", 0.8814, 0.9384, 0.5431], ["O", 0.6442, 0.2218, 0.7558], ["Be", 0.271, 0.7629, 0.7857], ["Be", 0.7629, 0.0403, 0.3335], ["Be", 0.3544, 0.2253, 0.8808], ["Be", 0.6491, 0.7868, 0.6791]]}, "run_times": ["r²SCAN and HSE06 on the channel in our DFT code, 2 runs (3 to 12 atoms): 24 to 45 s each on 16 vCPUs (AMD EPYC, Intel Xeon).", "melt, quench and vibrations of the glass with PET-MAD, 6 runs (143 atoms): 4,485 to 5,767 s each on 4 vCPUs (AMD EPYC).", "r²SCAN relaxation of the glass in our DFT code, 6 runs (143 atoms): 129 to 551 s each on 16 vCPUs (AMD EPYC, Intel Xeon).", "levels of the glass in our DFT code, once with HSE06 and twice with dielectric-dependent PBE0, 6 runs (143 atoms): 207 to 788 s each on 16 vCPUs (AMD EPYC, Intel Xeon).", "melt and quench of the film with PET-MAD, 16 runs (180 atoms): 1,360 to 6,644 s each on 4 vCPUs (AMD EPYC, Intel Xeon).", "relaxation of the sheet on the film with PET-MAD and D3, 16 runs (216 atoms): 603 to 1,295 s each on 4 vCPUs (AMD EPYC).", "r²SCAN+rVV10 relaxation of the stack in our DFT code, 16 runs (216 atoms): 62 to 134 s each on 16 vCPUs (AMD EPYC, Intel Xeon)."]}